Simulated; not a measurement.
{"formula": "NaEuO2", "space_group": "C2/c", "property": "orbital make-up of the electronic states", "method": {"name": "r²SCAN, with Löwdin's projections of the states", "program": "our DFT code", "known_error": "In our tests on 61 crystals, our DFT code and VASP agreed within 0.05 eV on a centre and 1 point on a share nine times in ten, but another choice of orbitals often changes a share by 10 to 60% of itself, and typically moves a centre by 0.1 eV, or by 0.3 for an early metal's d and 0.7 for a metal's p."}, "notes": ["Our DFT code projects the states on free atoms' orbitals, made orthogonal by Löwdin's method, and our own script averages over energy, so counts and shares are approximate.", "A shell's centre is the mean energy of the middle 80% of its filled states, over all its element's atoms, and its marks are the means around their 10% and 90% points. Its count includes its share of the bonds, so a formally empty shell has one too.", "What a shell has below the lowest energy that is counted, as in the 2s bands of N, O and F, is left out, so its count can be short.", "Energies are from the Fermi level, and states are counted down to −12 eV. A shell may have gaps between its marks, so its centre is a mean and needn't be a level. Weight in a distant band can pull a mark far out, and the centre too.", "Densities of states are of both spins, and are converged to about 5%, except beside narrow peaks and in dips. Those at the Fermi level are averaged over about 0.1 eV, so beside a steep edge they take in its tail.", "The rest of the states lies in shells that aren't named, such as most elements' outer s, or in no orbital, as between the atoms. Most metals' empty p shells aren't projected on, so their neighbours' counts and shares take in part of that weight.", "The d shell of Eu is wide enough to take in part of the neighbours' states, so its weight in the filled states and at the Fermi level can be too high.", "These states are calculated without spin–orbit coupling, which would split Eu 4f.", "The remaining notes are on the crystal's structure and ground state.", "r²SCAN can make the volume of a compound of divalent Eu 5% too small. It also binds trivalent Eu too weakly, by about 0.6 eV for each Eu atom beyond its usual error, in our test against measurement.", "r²SCAN can choose the wrong magnetic order in a metal."], "caution": "The crystal's structure or ground state is in some doubt; see the notes after the results.", "structure": {"cell": {"a": 6.694, "b": 13.545, "c": 6.068, "beta": 123.01}, "sites": [["Na", "4e", 0, 0.0566, 0.25], ["Na", "4e", 0, 0.8185, 0.25], ["Eu", "4e", 0, 0.3071, 0.25], ["Eu", "4e", 0, 0.5671, 0.25], ["O", "8f", 0.2091, 0.4368, 0.2086], ["O", "8f", 0.231, 0.3123, 0.7104]], "relaxed_in": "r²SCAN", "starting_structure": "a guess, made by putting other elements into another crystal's structure, and relaxing or resizing it with learned potentials"}, "values": {"filled_shells": {"Eu 5d": {"electrons_per_atom": 1.3, "centre_eV": -2.96, "lower_mark_eV": -3.7, "upper_mark_eV": -2.0}, "Eu 4f": {"electrons_per_atom": 6.2, "centre_eV": -1.24, "lower_mark_eV": -2.3, "upper_mark_eV": -0.6}, "O 2p": {"electrons_per_atom": 4.9, "centre_eV": -2.46, "lower_mark_eV": -3.4, "upper_mark_eV": -1.5}}, "states_at_the_fermi_level_per_eV_per_atom": 0.057, "mean_states_per_eV_per_atom_in_ranges_from_the_fermi_level": {"−1.5 to 0 eV": 0.83, "−0.3 to 0 eV": 0.095, "0 to 0.3 eV": 0.39, "0 to 1.5 eV": 0.17}, "shares_at_the_fermi_level_percent": {"Eu 4f": 83, "O 2p": 15, "Eu 5d": 1, "the rest": 1}, "states_at_the_fermi_level_per_eV_per_atom_of_its_element": {"Eu 5d": 0.002, "Eu 4f": 0.19, "O 2p": 0.017}}, "ground_state": {"method": "r²SCAN", "program": "our DFT code", "energy_above_hull_meV_per_atom": 0, "magnetic_order": "ferromagnetic"}, "notes_on_the_results": {"notes": ["Within 1.5 eV of the Fermi level the density of states, per eV and atom and averaged over about 0.1 eV, is highest (1.60) at −0.95 eV. Within 1.5 eV of the Fermi level it is lowest (0.000) at the upper end of that range.", "The remaining notes are on the crystal's structure and ground state.", "Its Eu has a moment of about 6 μB, which marks it as trivalent, or nearly so. The real trivalent ion has no moment in its ground state, since its orbital moment, which is left out here, cancels its spin. r²SCAN also puts its one empty majority-spin 4f level at or just above the Fermi level, which closes any real gap or makes it far too narrow.", "r²SCAN puts europium's filled 4f states too high, which often closes a gap, and then makes its magnetic order unreliable. In that functional the crystal's electrons nearly fill whole bands, so the real one may well be a semiconductor."]}, "run_times": {"this_property": ["Our DFT code, r²SCAN single point with density of states (16 atoms, 7×7×7 k-mesh, 13×13×13 k-mesh for the density of states, spin-polarised): 2.1 min on 16 vCPUs (AMD EPYC)."]}}